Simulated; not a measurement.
{"formula": "Ca2Pb", "space_group": "Pnma", "property": "point defect", "of": {"defect": "C on Pb's site"}, "method": {"name": "HSE06 supercell at one k-point, with the atoms held where r²SCAN left them after a search in PBEsol, and corrected for its size", "program": "VASP 6.6.1, with our DFT code for the band gap and the permittivities, and pydefect 0.10.1 for the correction"}, "notes": ["Charges from +2 to −2 were calculated, in a supercell of 48 atoms whose images lie 12.5 Å apart. There, at one mean-value k-point, away from Γ, VASP relaxed 17 defect structures with PBEsol, and then, with r²SCAN, the best at each charge that the defect held. A relaxation stops, often at its first step in the second functional, once it is predicted to gain under 4 meV more in the first or 8 meV in the second, and that gain is counted. One that runs out of steps may have up to 50 meV left. The size correction (after Kumagai and Oba) uses a static permittivity of 23 to 28 by axis, from our DFT code's perturbation theory with r²SCAN. That functional gives this crystal a direct gap of only 0.31 eV, so the permittivity is a rough one, from a coarse k-mesh that avoids the points of high symmetry.", "An electron that might trap itself beside it wasn't sought. Only the nearest neighbours are listed, so longer bonds may be left out.", "The remaining notes are on the crystal's structure and ground state.", "The ground state's two gaps alone don't show whether spin–orbit coupling has inverted the bands.", "Without spin–orbit coupling, the gap in r²SCAN of a compound of Pb, Bi or Po can be far wider than the real one, as it is in PbTe and Bi₂Te₃.", "With spin–orbit coupling a gap in r²SCAN is usually too narrow, unless the bands are inverted, so it needn't be nearer the real one than the gap without."], "values": {"host_band_gap_eV": 0.36, "stable_charges": [0], "transition_levels": []}, "structure": {"cell": {"a": 7.991, "b": 5.111, "c": 9.581}, "sites": [["Ca", "4c", 0.021, 0.25, 0.184], ["Ca", "4c", 0.1575, 0.25, 0.5717], ["Pb", "4c", 0.2507, 0.25, 0.8928]], "relaxed_in": "r²SCAN", "starting_structure": "a calculated one from the Materials Project"}, "ground_state": {"method": "r²SCAN", "program": "our DFT code", "energy_above_hull_meV_per_atom": 0, "magnetic_order": "none"}, "notes_on_the_results": {"notes": ["VASP then ran HSE06 on two of the defect's structures and on the perfect cell, with the atoms held. Those are the states that were stable in r²SCAN or might become so, and the hybrid hasn't tested any other charge. The valence-band top is the perfect cell's highest level, moved by r²SCAN's step from its k-point to the true top, and the gap of 0.4 eV is HSE06's by our DFT code. These values leave out spin–orbit coupling, which narrows the ground state's gap by 0.12 eV.", "The defect is neutral at every Fermi level, with no level found in the gap. No positive state was found to be stable in the gap. No negative state was found to be stable in the gap (though the crossing (0/−1) lies only 0.36 eV inside the conduction band).", "Counting from the valence-band top, the study from r²SCAN's energies, in the same gap, has no level in the gap.", "At a charge of 0, it has 5 Ca at 2.53 to 2.64 Å, where Pb had 9 Ca at 3.16 to 3.72 Å (of which 4 Ca are now 4.03 to 4.27 Å away), and lies 0.6 Å off the site, and one Ca atom has moved 1.2 Å towards the defect's site."], "on_the_method": {"known_error": "This sort of defect wasn't checked systematically, but donors' levels deeper than 0.1 eV were 0.3 eV from measured ones on average, and anion vacancies' 0.5 eV."}}, "run_times": {"this_property": ["Our DFT code, r²SCAN single point (12 atoms, 24 k-points): 11 s on 4 vCPUs (AMD EPYC).", "Our DFT code, HSE06 single point with band energies (12 atoms, 54 k-points, bands at 3 k-points): 3.8 min on 16 vCPUs (AMD EPYC).", "Our DFT code, r²SCAN single point with band energies (12 atoms, 54 k-points, bands at 4 k-points): 16 s on 4 vCPUs (AMD EPYC).", "Our DFT code, r²SCAN DFPT permittivity and Born charges with their ground state (12 atoms, 45 k-points): 4.2 min on 16 vCPUs (AMD EPYC).", "Our DFT code, r²SCAN DFPT Γ-point phonons with their ground state (12 atoms, 45 k-points): 14 min on 16 vCPUs (AMD EPYC).", "pydefect, finite-size charge corrections, 17 runs: 2 s each on 4 vCPUs, summing to 34 s.", "Its runs, timed or not, include those on the perfect crystal, and the semilocal search for the defect's structures."]}}